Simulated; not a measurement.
{"formula": "Ni3ZnGa3", "space_group": "Ia-3d", "property": "electric field gradients and quadrupole couplings", "method": {"name": "r²SCAN", "program": "our DFT code", "known_error": "In our tests on 74 crystals, 83 quadrupole couplings of various elements lay typically 10% from the measured ones, and within 25% four times in five, though small ones can be far off."}, "notes": ["The gradients are for atoms at rest. Vzz is the tensor's principal value of largest size. A coupling is the size of eQVzz/h, for the isotope's tabulated quadrupole moment Q (Stone, IAEA, INDC(NDS)-0833, 2021).", "The gradient at Ni is less sure than the known error says. In our repeats of gradients over 0.3 × 10²¹ V/m² that passed our other checks, our DFT code's and VASP's sizes differed by over a quarter at 17 of 48 sites of Ni and 12 of 44 of Ir, against 4% of all others."], "caution": "Some of these results are doubtful; see the notes after them.", "values": {"sites": {"Ni": {"Vzz_1e21_V_per_m2": 1.69, "asymmetry": 0.56, "isotope": "61Ni", "quadrupole_coupling_size_MHz": 6.62, "highest_NQR_line_MHz": 3.48}, "Zn": {"Vzz_1e21_V_per_m2": 8.77, "asymmetry": 0.0, "isotope": "67Zn", "quadrupole_coupling_size_MHz": 25.9, "highest_NQR_line_MHz": 7.76}, "Ga": {"Vzz_1e21_V_per_m2": 8.03, "asymmetry": 0.51, "Vzz_axis": "along ⟨110⟩", "isotope": "69Ga", "quadrupole_coupling_size_MHz": 33.2, "highest_NQR_line_MHz": 17.3}}}, "structure": {"cell": {"a": 11.322}, "sites": [["Ni", "48g", 0.125, 0.3669, 0.8831], ["Zn", "16a", 0, 0, 0], ["Ga", "48f", 0.0112, 0, 0.25]], "relaxed_in": "r²SCAN", "starting_structure": "a calculated one from the Materials Project"}, "ground_state": {"method": "r²SCAN", "program": "our DFT code", "energy_above_hull_meV_per_atom": 0, "magnetic_order": "none"}, "notes_on_the_results": {"notes": ["By Löwdin's projections, Ga's p orbital along the axis of Vzz holds 0.75 electrons, and the two across it 0.90 each on average. These counts move charge from anions to cations, so they compare only between sites with like neighbours, and to about 0.03 electron. In our tests an imbalance of under 0.2 electron followed the gradient poorly.", "At Ni and Zn, a coarser mesh of k-points may change the gradient by up to a quarter, or by 0.04 × 10²¹ V/m² where it is small."]}, "run_times": {"this_property": ["Our DFT code, r²SCAN single point with electric field gradients, 2 runs (56 atoms): 34 s (5×5×5 k-mesh) and 50 s (6×6×6 k-mesh) on 16 vCPUs (AMD EPYC).", "Our DFT code, r²SCAN single point (56 atoms, 5×5×5 k-mesh): 66 s on 16 vCPUs (AMD EPYC).", "Together these used 40 vCPU-minutes."]}}